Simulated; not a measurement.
{"formula": "FeNiP4", "space_group": "P2/m", "property": "plasma frequency and Fermi velocity", "method": {"name": "r²SCAN", "program": "The DFT code and BoltzTraP2 26.3.1", "known_error": "In our tests on 28 metals, its plasma frequencies missed the measured ones by 13% in the median and were mostly too high, most of all in the magnets Fe and FeSn, at 1.7 and 2.6 times the measured."}, "notes": ["BoltzTraP2 interpolated the bands from 348 irreducible k-points. The sums over the Fermi surface are at 300 K, without spin–orbit coupling. The plasma frequency is Drude's, unscreened. All electrons are taken to have one mean free path λ, which isn't calculated. Correlations that make electrons heavier are left out.", "These are the figures of the magnetic order that is given, and can change much with that order.", "The remaining notes are on the crystal's structure and ground state.", "r²SCAN puts the magnetic metals Cr, Fe and Co too low in energy beside many of their compounds, so one that has been made can seem unstable, most of all where that element is among its competing phases.", "r²SCAN can give a metal moments that are too large, or that the real one lacks, and can choose the wrong order."], "caution": "The crystal's structure or ground state is in some doubt; see the notes after the results.", "values": {"plasma_frequency_eV": 3.01, "rms_fermi_velocity_1e5_m_per_s": 5.7, "resistivity_times_mean_free_path_1e-16_ohm_m2": 31.8, "lowest_plasma_frequency_eV": 1.26, "highest_plasma_frequency_eV": 4.51, "resistivity_times_mean_free_path_along_best_axis_1e-16_ohm_m2": 14.5, "resistivity_times_mean_free_path_along_worst_axis_1e-16_ohm_m2": 154}, "structure": {"cell": {"a": 4.757, "b": 3.006, "c": 5.565, "beta": 90.17}, "sites": [["Fe", "1a", 0, 0, 0], ["Ni", "1h", 0.5, 0.5, 0.5], ["P", "2m", 0.175, 0, 0.3687], ["P", "2n", 0.3187, 0.5, 0.876]], "relaxed_in": "r²SCAN", "starting_structure": "a calculated one from the Open Quantum Materials Database"}, "ground_state": {"method": "r²SCAN", "program": "dft", "energy_above_hull_meV_per_atom": 15, "magnetic_order": "antiferromagnetic", "kind_of_order_is_decided_in_this_method": false}, "notes_on_the_results": {"notes": ["The plasma frequency is 4.51 eV along b, 2.28 at 8° from the normal to the bc plane and 1.26 at 8° from c, with a root mean square of 3.01. On their own k-mesh, these sums have 0.14 states per eV and atom at the Fermi level.", "The resistivity times λ is 14.5 × 10⁻¹⁶ Ω m² along b, 52.6 at 9° from the normal to the bc plane and 154 at 9° from c, with a harmonic mean of 31.8.", "The remaining notes are on the crystal's structure and ground state.", "The magnetic order is undecided, since the lowest states are too close to rank with confidence."]}, "run_times": {"this_property": ["r²SCAN single point with band energies, 3 runs (12 atoms, 576 k-points, spin-polarised): from 30 s (bands at 132 k-points) to 33 s (bands at 320 k-points) on 16 vCPUs (AMD EPYC), summing to 94 s.", "BoltzTraP2, band interpolation and Boltzmann transport, 2 runs (12 atoms, 10 bands): 7 s (132 irreducible k-points) and 8 s (348 irreducible k-points) on 4 vCPUs (AMD EPYC).", "Together these used 26 vCPU-minutes."]}}